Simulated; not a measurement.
{"formula": "AgScP2S6", "space_group": "P-31c", "property": "one free layer's structure and bands, and the energy to peel it off the crystal", "method": {"name": "r²SCAN+rVV10, with HSE06 for the gap that is marked so", "program": "dft", "known_error": "In our tests its exfoliation energies lay within the wide scatter of measurements for three crystals and 35% under the one measurement for a fourth, the gaps of 11 monolayers were on average a fifth narrower than tunnelling spectra give on a substrate (which itself narrows them), and the ionisation energies of three dichalcogenides were within 0.15 eV of the usual values on a substrate, so that with the narrow gaps their affinities came out 0.4 to 0.6 eV too large, while wide-gap BN's ionisation energy was 1.5 eV too small. Those tests were all without HSE06."}, "notes": ["The layer's values leave out spin–orbit coupling.", "The shortest contact between the crystal's layers is S–S.", "The layer was relaxed with about 14 Å of vacuum between its images, keeping its symmetry, and wasn't tested for distortions or unstable vibrations. Its cell is converged to about 0.3% by its stress, with any steps made between relaxations in fixed cells.", "The space group and the ground state are the bulk crystal's, as are the sizes of the errors in the later notes, though their warnings about the method hold for the layer too.", "The remaining notes are on the crystal's structure and ground state.", "r²SCAN+rVV10 puts Cu's and Ag's filled d levels too high, so such a compound's gap is typically 0.6 to 1.1 eV too narrow, and can close."], "caution": "Some of these results are doubtful; see the notes after them.", "structure": {"free_layer": {"layer_group_in_its_standard_setting": "p312", "cell": {"a": 6.163, "b": 6.163, "gamma": 120.0}, "columns": ["element", "x", "y", "height_Å"], "atoms": [["Ag", 0.6667, 0.3333, 0.0], ["Sc", 0.0, 0.0, 0.0], ["P", 0.3333, 0.6667, -1.105], ["P", 0.3333, 0.6667, 1.105], ["S", 0.0309, 0.6926, -1.669], ["S", 0.3074, 0.3383, -1.669], ["S", 0.6617, 0.9691, -1.669], ["S", 0.0309, 0.3383, 1.669], ["S", 0.3074, 0.9691, 1.669], ["S", 0.6617, 0.6926, 1.669]], "relaxed_in": "r²SCAN+rVV10"}, "bulk_crystal": {"cell": {"a": 6.163, "c": 12.914}, "sites": [["Ag", "2c", "1/3", "2/3", 0.25], ["Sc", "2a", 0, 0, 0.25], ["P", "4f", "1/3", "2/3", 0.6644], ["S", "12i", 0.0303, 0.3383, 0.621]], "relaxed_in": "r²SCAN+rVV10", "starting_structure": "a measured one from the Crystallography Open Database"}}, "values": {"exfoliation_energy_meV_per_Å2": 16.0, "exfoliation_energy_meV_per_atom": 53, "layer_band_gap_eV": 2.26, "layer_gap_is_direct": null, "layer_least_direct_gap_eV": 2.26, "layer_least_direct_gap_at": "K", "layer_band_gap_hse06_eV": 3.07, "layer_ionisation_energy_eV": 6.4, "layer_electron_affinity_eV": 4.14, "layer_magnetic_order": "none", "layer_thickness_between_outermost_nuclei_Å": 3.34, "layer_strain_when_freed_percent": 0.0, "layer_spacing_in_the_crystal_Å": 6.46, "shortest_contact_between_layers_Å": 3.71}, "ground_state": {"method": "r²SCAN+rVV10", "program": "dft", "energy_above_hull_meV_per_atom": 0, "magnetic_order": "none"}, "notes_on_the_results": {"notes": ["The layer's gap comes out indirect, with its valence top at M and its conduction bottom at K, but by under 0.1 eV, too little for the method to settle.", "In HSE06, by the DFT code, at the same positions and without spin–orbit coupling, the layer's gap is 3.07 eV, direct or nearly so. The crystal's gap in HSE06 is 2.96 eV."]}, "run_times": {"this_property": ["r²SCAN+rVV10 single point, 8 runs: from 12 s to 65 s (both of those: 20 atoms, 48 k-points) on 4 vCPUs, summing to 4.8 min.", "r²SCAN+rVV10 single point, 3 runs (20 atoms, 48 k-points): 15 to 24 s each on 16 vCPUs, summing to 55 s.", "r²SCAN+rVV10 relaxation in a fixed cell, 2 runs (10 atoms, 16 k-points, cell with vacuum, 4 steps): 27 to 30 s each on 4 vCPUs (AMD EPYC).", "r²SCAN+rVV10 single point with band energies, 2 runs (10 atoms, 16 k-points, cell with vacuum): 24 s (bands at 18 k-points) and 35 s (bands at 19 k-points) on 4 vCPUs (Intel Xeon).", "HSE06 single point with band energies (10 atoms, 32 k-points, bands at 2 k-points, cell with vacuum): 89 s on 32 vCPUs (Intel Xeon).", "HSE06 single point with band energies (20 atoms, 32 k-points, bands at 4 k-points): 2.3 min on 16 vCPUs (AMD EPYC).", "Together these used 2.1 vCPU-hours."]}}